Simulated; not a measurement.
{"formula": "Cu2MgSiSe3S", "space_group": "Cm", "property": "point defect", "of": {"defect": "Co on Mg's site"}, "method": {"name": "r²SCAN supercell at one k-point, searched from several starting structures in PBEsol, corrected for its size, and set against HSE06's band edges", "program": "VASP 6.6.1, with our DFT code for the band edges and the permittivity, and pydefect 0.10.1 for the correction", "known_error": "Twenty-nine levels of Ti to Cu, nearly all in tetrahedral semiconductors, were 0.2 eV from measured ones on average, but both in gaps of over 3.5 eV were 0.8 too high; formation energies were 0.5 eV off for Schottky and Frenkel pairs, nearly all in halides, and a like calculation of neutral oxygen vacancies was 0.8 eV off."}, "notes": ["Charges from +3 to −3 were calculated, in a supercell of 48 atoms whose images lie 10.3 Å apart. There, at one mean-value k-point, away from Γ, VASP relaxed 39 defect structures with PBEsol, and then, with r²SCAN, the best at each charge that the defect held. A relaxation stops, often at its first step in the second functional, once it is predicted to gain under 4 meV more in the first or 8 meV in the second, and that gain is counted. One that runs out of steps may have up to 50 meV left. The size correction (after Kumagai and Oba) uses a static permittivity of 8.8 to 9.1 by axis.", "Where Co has a partly filled d or f shell, its levels are less sure, since r²SCAN misplaces such a shell.", "The remaining notes are on the crystal's structure and ground state.", "r²SCAN puts Cu's and Ag's filled d levels too high, so such a compound's gap is typically 0.6 to 1.1 eV too narrow, and can close."], "caution": "Some of these results are doubtful; see the notes after them.", "values": {"host_band_gap_eV": 2.22, "stable_charges": [0, -1], "transition_levels": [{"charges": "0/-1", "above_valence_band_eV": 1.52, "below_conduction_band_eV": 0.7}], "formation_energy_with_fermi_level_at_valence_band_top_eV": {"+1": 0.64, "0": 0.38, "-1": 1.9, "-2": 4.71}, "formation_energy_with_fermi_level_in_mid_gap_eV": 0.38, "growth_for_these_energies": {"favours_the_defect": "most", "chemical_potentials_from_elements_at_0_K_eV": {"Co": -0.43, "Mg": -2.36}, "in_equilibrium_with": ["the phases into which the crystal would decompose, in its place", "elemental Cu", "solid Cu₃SiSe₄ from OQMD", "solid Mg₂SiSe₄ from the Materials Project", "solid CoSi from the Materials Project", "solid MgSe from the Materials Project"]}, "unpaired_electrons": {"0": 3, "-1": 2}, "capture_of_a_carrier": {"charge_before": -1, "captures": "hole", "zero_phonon_line_eV": 1.52, "relaxation_energy_eV": 0.18, "mean_phonon_energy_meV": 31, "huang_rhys_factor": 5.8, "classical_barrier_to_nonradiative_capture_eV": 2.5, "emission_peak_if_radiative_eV": 1.34, "emission_width_at_300_K_eV": 0.24}}, "structure": {"cell": {"a": 7.922, "b": 7.937, "c": 6.629, "beta": 126.18}, "sites": [["Cu", "4b", 0, 0.2359, 0], ["Mg", "2a", 0.4812, 0, 0.4739], ["Si", "2a", 0.9988, 0, 0.4828], ["Se", "2a", 0.6395, 0, 0.2252], ["Se", "4b", 0.1235, 0.2298, 0.7423], ["S", "2a", 0.0955, 0, 0.2384]], "relaxed_in": "r²SCAN", "starting_structure": "a calculated one from the Open Quantum Materials Database"}, "ground_state": {"method": "r²SCAN", "program": "our DFT code", "energy_above_hull_meV_per_atom": 20, "magnetic_order": "none"}, "notes_on_the_results": {"notes": ["Aligned by the mean electrostatic potential, HSE06's valence-band top lies 0.67 eV below r²SCAN's, and its conduction-band bottom 0.09 eV above r²SCAN's, whose gap is 1.46 eV with the supercell's settings. Unless it is said below, a deep level stays put while those edges move, so its depth changes by that edge's shift.", "No positive state was found to be stable in the gap (though the crossing (+1/0) lies only 0.27 eV inside the valence band).", "At a charge of 0, with three unpaired electrons and 85% of the atoms' spin on one Co, it has 1 S at 2.34 Å and 3 Se at 2.46 to 2.48 Å, where Mg had 1 S at 2.48 Å and 3 Se at 2.59 Å. At a charge of −1, with two unpaired electrons and 95% of the atoms' spin on one Co, it has 1 S at 2.27 Å and 3 Se at 2.43 to 2.50 Å, where Mg had 1 S at 2.48 Å and 3 Se at 2.59 Å.", "These energies put the crystal 20 meV per atom above its competing phases of other formulas, which is within the functional's error, so it is taken as level with them, which narrows the chemical potentials' range or fixes them.", "At a charge of −1 the defect can capture a hole from the valence-band top, which frees 1.52 eV. The atoms then move, by 2.2 amu^½ Å in mass-weighted distance, and give 0.18 eV to phonons, so the emission peaks at 1.34 eV. Of that relaxation, 0.06 eV is the correction for the cell's size, mostly for the ions' polarisation beyond it. The motion and its forces are only those within the cell. By the forces that set off that motion, the phonons' mean energy is 31 meV, and so the Huang–Rhys factor is 5.8. That makes the band 0.18 eV wide at half its height in the cold, and 0.24 eV at 300 K. The two states' parabolas cross 2.5 eV up, which is the classical barrier to capture without light. Any error in HSE06's gap passes into these energies. Stiff modes rule the phonons' mean energy, so the Huang–Rhys factor is a lower bound. This isn't the light of a transition within Co's own d or f shells, which wasn't calculated. In our tests in GaN, this method's emission peaks were 0.15 to 0.9 eV too low.", "With the Fermi level at the valence-band top, the formation energy is 7.62 eV at a charge of −3. By these runs that charge is never stable, and in a larger cell the defect may not keep it.", "With the Fermi level less than 0.32 eV below the conduction-band bottom its energy is below zero, so it would form until it had pushed the Fermi level back.", "At a charge of +1, where it isn't stable, the last carriers may be the band's own, which only so small a cell holds near the defect. Only the nearest neighbours are listed, so longer bonds may be left out."]}, "run_times": {"this_property": ["Our DFT code, r²SCAN single point (8 atoms, 60 k-points): 13 s on 4 vCPUs (AMD EPYC).", "Our DFT code, HSE06 single point with band energies (8 atoms, 100 k-points, bands at 3 k-points): 94 s on 16 vCPUs (AMD EPYC).", "Our DFT code, r²SCAN single point with band energies (8 atoms, 5×5×5 k-mesh, bands at 4 k-points): 16 s on 4 vCPUs (AMD EPYC).", "Our DFT code, r²SCAN DFPT Γ-point phonons, permittivity and Born charges with their ground state (8 atoms, 128 k-points, further k-points of its own for the field's response): 67 s on 16 vCPUs (AMD EPYC).", "pydefect, finite-size charge corrections, 41 runs: 1 to 3 s each on 4 vCPUs (AMD EPYC), summing to 86 s.", "Its runs, timed or not, include those on the perfect crystal, and any on an element, but not those behind its hull of competing phases."]}}